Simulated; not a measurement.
{"formula": "BiCu2O4", "space_group": "Fddd", "property": "plasma frequency and Fermi velocity", "method": {"name": "r²SCAN+U (U = 3 eV on Cu)", "program": "The DFT code and BoltzTraP2 26.3.1", "known_error": "In our tests on 28 metals, its plasma frequencies missed the measured ones by 13% in the median and were mostly too high, most of all in the magnets Fe and FeSn, at 1.7 and 2.6 times the measured."}, "notes": ["BoltzTraP2 interpolated the bands from 117 irreducible k-points. The sums over the Fermi surface are at 300 K, without spin–orbit coupling. The plasma frequency is Drude's, unscreened. All electrons are taken to have one mean free path λ, which isn't calculated. Correlations that make electrons heavier are left out.", "These figures depend on the U, and this method can leave a real Mott insulator metallic.", "These are the figures of the magnetic order that is given, and can change much with that order.", "The remaining notes are on the crystal's structure and ground state.", "r²SCAN+U can choose the wrong magnetic order, or give one to a crystal that really has none."], "caution": "Some of these results are doubtful; see the notes after them.", "values": {"plasma_frequency_eV": 1.34, "rms_fermi_velocity_1e5_m_per_s": 1.74, "resistivity_times_mean_free_path_1e-16_ohm_m2": 52.7, "lowest_plasma_frequency_eV": 1.0, "highest_plasma_frequency_eV": 1.68, "resistivity_times_mean_free_path_along_best_axis_1e-16_ohm_m2": 38.5, "resistivity_times_mean_free_path_along_worst_axis_1e-16_ohm_m2": 85.3}, "structure": {"origin_choice": 2, "cell": {"a": 6.754, "b": 9.121, "c": 10.845}, "sites": [["Bi", "8a", 0.125, 0.125, 0.125], ["Cu", "16d", 0.5, 0.5, 0.5], ["O", "32h", 0.0342, 0.29, 0.9846]], "relaxed_in": "r²SCAN+U (U = 3 eV on Cu)", "starting_structure": "a calculated one from the Alexandria database"}, "ground_state": {"method": "r²SCAN+U", "program": "dft", "energy_above_hull_meV_per_atom": 113, "magnetic_order": "antiferromagnetic"}, "notes_on_the_results": {"notes": ["The plasma frequency is 1.68 eV along b, 1.26 along a and 1.00 along c, with a root mean square of 1.34. On their own k-mesh, these sums have 0.27 states per eV and atom at the Fermi level.", "The resistivity times λ is 38.5 × 10⁻¹⁶ Ω m² along b, 52.0 along a and 85.3 along c, with a harmonic mean of 52.7.", "In this method it has few carriers, whose number rests on a slight overlap of the bands, so these figures are only rough.", "The remaining notes are on the crystal's structure and ground state.", "Another structure of this formula, one from our own calculations in space group I4_1/a, lies 93 meV per atom below the crystal.", "The crystal comes out as a metal with its U, which suits insulators: a U favours moments, and an order of charges or orbitals that would open a gap can be missed."]}, "run_times": {"this_property": ["r²SCAN+U single point with band energies, 3 runs (28 atoms, 288 k-points, spin-polarised): from 91 s (bands at 52 k-points) to 3.5 min (bands at 320 k-points) on 16 vCPUs (AMD EPYC), summing to 7.0 min.", "BoltzTraP2, band interpolation and Boltzmann transport, 2 runs (28 atoms, 10 bands): 2 s (52 irreducible k-points) and 2 s (117 irreducible k-points) on 4 vCPUs (Intel Xeon).", "Together these used 1.9 vCPU-hours."]}}